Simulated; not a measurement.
{"formula": "K3Pb2NpTe6", "space_group": "C2/m", "property": "orbital make-up of the electronic states", "method": {"name": "r²SCAN+rVV10, with Löwdin's projections of the states", "program": "our DFT code", "known_error": "In our tests on 61 crystals, our DFT code and VASP agreed within 0.05 eV on a centre and 1 point on a share nine times in ten, but another choice of orbitals often changes a share by 10 to 60% of itself, and typically moves a centre by 0.1 eV, or by 0.3 for an early metal's d and 0.7 for a metal's p."}, "notes": ["Our DFT code projects the states on free atoms' orbitals, made orthogonal by Löwdin's method, and our own script averages over energy, so counts and shares are approximate.", "A shell's centre is the mean energy of the middle 80% of its filled states, over all its element's atoms, and its marks are the means around their 10% and 90% points. Its count includes its share of the bonds, so a formally empty shell has one too.", "In reality the 5f states of Np are much changed by spin–orbit coupling and by correlation, which are left out, so their figures are only a rough guide.", "Densities of states are of both spins, and are converged to about 5%, except beside narrow peaks and in dips. Those at the Fermi level are averaged over about 0.1 eV, so beside a steep edge they take in its tail.", "The empty d shell of K isn't projected on, though those of Ca, Sr and Ba are. So the other atoms' figures take in part of that weight, and can read up to about a fifth higher than they would beside one of those three.", "The rest of the states lies in shells that aren't named, such as most elements' outer s, or in no orbital, as between the atoms. Most metals' empty p shells aren't projected on, so their neighbours' counts and shares take in part of that weight.", "The d shell of Np is wide enough to take in part of the neighbours' states, so its weight in the filled states and at the Fermi level can be too high.", "These states are calculated without spin–orbit coupling, which would split Pb 6p and Te 5p.", "The remaining notes are on the crystal's structure and ground state.", "A partly filled 5f shell has several states in r²SCAN, and a calculation can end in one that is up to 0.1 eV per atom above the lowest, with another gap and another ranking of the magnetic orders. In our tests, r²SCAN's volumes for metals with moments on uranium, plutonium or americium ran from 6% too small to 15% too large.", "The ground state's moments on neptunium are the spins alone, without the orbital moments that spin–orbit coupling brings. The real moments on neptunium, and their order, may be quite different, and in many such metals they vanish.", "r²SCAN+rVV10 can give a metal moments that are too large, or that the real one lacks, and can choose the wrong order."], "caution": "The crystal's structure or ground state is in some doubt; see the notes after the results.", "values": {"filled_shells": {"K 3p": {"electrons_per_atom": 6.0, "centre_eV": -13.67, "lower_mark_eV": -13.7, "upper_mark_eV": -13.6}, "Pb 6s": {"electrons_per_atom": 1.9, "centre_eV": -7.15, "lower_mark_eV": -10.0, "upper_mark_eV": -2.0}, "Pb 6p": {"electrons_per_atom": 1.8, "centre_eV": null, "lower_mark_eV": null, "upper_mark_eV": -1.2}, "Np 6d": {"electrons_per_atom": 2.4, "centre_eV": null, "lower_mark_eV": null, "upper_mark_eV": -0.7}, "Np 5f": {"electrons_per_atom": 4.0, "centre_eV": -0.86, "lower_mark_eV": -1.4, "upper_mark_eV": -0.4}, "Te 5s": {"electrons_per_atom": 1.8, "centre_eV": -10.03, "lower_mark_eV": -10.7, "upper_mark_eV": -8.5}, "Te 5p": {"electrons_per_atom": 4.6, "centre_eV": -1.4, "lower_mark_eV": -2.9, "upper_mark_eV": -0.4}}, "states_at_the_fermi_level_per_eV_per_atom": 0.39, "mean_states_per_eV_per_atom_in_ranges_from_the_fermi_level": {"−1.5 to 0 eV": 1.18, "−0.3 to 0 eV": 0.56, "0 to 0.3 eV": 0.27, "0 to 1.5 eV": 0.28}, "shares_at_the_fermi_level_percent": {"Te 5p": 73, "Pb 6s": 12, "Np 5f": 10, "Np 6d": 3, "Pb 6p": 1, "the rest": 2}, "states_at_the_fermi_level_per_eV_per_atom_of_its_element": {"Pb 6s": 0.27, "Pb 6p": 0.025, "Np 6d": 0.12, "Np 5f": 0.46, "Te 5s": 0.002, "Te 5p": 0.57}}, "structure": {"cell": {"a": 7.926, "b": 13.705, "c": 8.515, "beta": 108.04}, "sites": [["K", "2a", 0, 0, 0], ["K", "4g", 0, 0.3258, 0], ["Pb", "4h", 0, 0.1653, 0.5], ["Np", "2d", 0, 0.5, 0.5], ["Te", "4i", 0.2562, 0, 0.7166], ["Te", "8j", 0.2294, 0.3412, 0.7137]], "relaxed_in": "r²SCAN+rVV10", "starting_structure": "a calculated one from the Alexandria database"}, "ground_state": {"method": "r²SCAN+rVV10", "program": "our DFT code", "energy_above_hull_meV_per_atom": 35, "magnetic_order": "antiferromagnetic", "kind_of_order_is_decided_in_this_method": false}, "notes_on_the_results": {"notes": ["Part of Pb 6p lies far down, among the s bands, which pull its lower mark down to −9.8 eV, and can pull its centre too, which comes out at −2.99 eV, so neither is given as a value.", "Part of Np 6d lies far down, among the s bands, which pull its lower mark down to −10.0 eV, and can pull its centre too, which comes out at −2.77 eV, so neither is given as a value.", "Energies are from the Fermi level, and states are counted down to −12 eV, or −17 for K 3p, Pb 6s, Pb 6p, Np 6d, Te 5s and Te 5p. A shell may have gaps between its marks, so its centre is a mean and needn't be a level. Weight in a distant band can pull a mark far out, and the centre too.", "Within 1.5 eV of the Fermi level the density of states, per eV and atom and averaged over about 0.1 eV, is highest (1.83) at −0.70 eV. It stays above half of that from −1.33 to −0.33 eV. Unaveraged, it is under 0.002, as in a gap or a very light band, from about +0.37 to +0.97 eV.", "The remaining notes are on the crystal's structure and ground state.", "The magnetic order is undecided, since the lowest states are too close to rank with confidence.", "The ground state's Fermi level lies about 0.3 eV below a gap of about 0.7 eV, with 2 holes between them for every 24 atoms. DFT can miss strong correlation in the 5f bands of neptunium, so the real states at the Fermi level may be quite different."]}, "run_times": {"this_property": ["Our DFT code, r²SCAN+rVV10 single point with density of states (24 atoms, 108 k-points, 400-point k-mesh for the density of states, spin-polarised): 9.1 min on 16 vCPUs (AMD EPYC)."]}}